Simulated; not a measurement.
{"formula": "CrMnP2", "space_group": "Pmc2_1", "property": "band gap", "method": {"name": "HSE06, without phonons or spin–orbit coupling", "program": "dft", "known_error": "In our tests HSE06 closed several narrow gaps, of up to 0.3 eV, and an optical one of 0.75 eV. A zero can also be false where the real crystal has a lower symmetry."}, "notes": ["The run keeps the crystal's symmetry, so it could miss a gap that needs orbitals or charges to order.", "The remaining notes are on the crystal's structure and ground state.", "r²SCAN puts the magnetic metals Cr, Fe and Co too low in energy beside many of their compounds, so one that has been made can seem unstable, most of all where that element is among its competing phases.", "r²SCAN can give a metal moments that are too large, or that the real one lacks, and can choose the wrong order."], "values": {"band_gap_eV": 0.0}, "structure": {"cell": {"a": 3.448, "b": 5.999, "c": 5.415}, "sites": [["Cr", "2a", 0, 0.037, 0], ["Mn", "2b", 0.5, 0.4525, 0.0216], ["P", "2a", 0, 0.3277, 0.3032], ["P", "2b", 0.5, 0.1755, 0.7117]], "relaxed_in": "r²SCAN", "starting_structure": "a calculated one from the Materials Project"}, "ground_state": {"method": "r²SCAN", "program": "dft", "energy_above_hull_meV_per_atom": 23, "band_gap_eV": 0.0, "magnetic_order": "antiferromagnetic"}, "notes_on_the_results": {"notes": ["The remaining notes are on the crystal's structure and ground state.", "Another structure of this formula, one from the Materials Project in space group Pmc2_1 too, with much the same sites, lies 17 meV per atom below the crystal."]}, "run_times": {"this_property": ["HSE06 single point with band energies (8 atoms, 160 k-points, bands at 10 k-points, spin-polarised): 38 s on 16 vCPUs (AMD EPYC).", "HSE06 single point (8 atoms, 160 k-points, spin-polarised): 73 s on 16 vCPUs (Intel Xeon).", "Together these used 30 vCPU-minutes."]}}